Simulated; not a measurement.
{"formula": "ScAl7N8", "space_group": "Cm", "property": "a dopant's or impurity's charge states, levels and formation energy", "of": {"defect": "Na on Sc's site"}, "series": ["Guests on Sc's site in ScAl7N8 (Cm)", "Na on Sc's site in different crystals"], "results": {"r²SCAN": {"method": {"name": "r²SCAN supercell at one k-point, searched from several starting structures in PBEsol, corrected for its size, and set against HSE06's band edges, with the energies of the states that are stable or nearly so from a larger supercell of 128 atoms", "program": "VASP 6.6.1 for the supercells and the alignment of the band edges, and our DFT code for the host's permittivities, gap in HSE06 and competing phases, with our own scripts for the search, the relaxations and the size correction", "known_error": "As it's run here, against 16 measured levels of s and p elements on a site (12 in Si or Ge), this method was 0.09 eV off on average, or 7% of the gap (34% at worst), where guessing mid-gap is 31% off. That passed our mark. It gave no value for 2 more. The tests of the method as it's run here weren't blind: the calculation, and our rules for which values count, were refined after results on those cases had been seen, though nothing was fitted to them. Localised holes have come out as much as 0.8 eV too deep, which for Zn in Ga₂O₃ was 108% of the measured depth. Formation energies were checked only for 8 interstitial 3d metals in Si, and were 0.43 eV (16%) from measured ones on average, and mostly too low.", "formation_energies": "They are VASP's, all raised by 0.09 eV, which is our DFT code's difference from it on single points at a charge of −2, each with its own elements. That is because VASP's PAW files here are lighter."}, "values": {"host_band_gap_in_HSE06_eV": 5.35, "stable_charges": null, "transition_levels": [{"charges": "0/-1", "above_valence_band_eV": null, "below_conduction_band_eV": null}, {"charges": "-1/-2", "rests_on": "the carrier's orbital in the distorted cell without it, which avoids self-interaction", "above_valence_band_eV": 2.43, "below_conduction_band_eV": 2.92, "kind": "hole localised at the defect"}], "formation_energy_with_fermi_level_at_valence_band_top_eV": {"0": null, "-1": 5.61, "-2": 8.04}, "formation_energy_with_fermi_level_in_mid_gap_eV": 2.69, "growth_for_these_energies": {"favours_the_defect": "most", "chemical_potentials_from_elements_at_0_K_eV": {"Na": 0.0, "Sc": -3.33}, "in_equilibrium_with": ["the phases into which the crystal would decompose, in its place", "N₂ gas at 1000 K and 1 bar", "elemental Na", "solid ScN from the Materials Project"]}, "unpaired_electrons": {"-1": 1, "-2": 0}, "capture_of_a_carrier": {"charge_before": -1, "captures": "electron", "zero_phonon_line_eV": 2.92, "relaxation_energy_eV": 0.65, "mean_phonon_energy_meV": 77, "huang_rhys_factor": 8.5, "classical_barrier_to_nonradiative_capture_eV": 1.99, "emission_peak_if_radiative_eV": 2.27, "emission_width_at_300_K_eV": 0.55}}, "bader_charges": {"method": "Bader's partition of r²SCAN's density in our DFT code, on VASP's structures and spins, in units of e. They are usually much smaller than formal charges.", "by_the_cell's_charge": {"+4": {"guest": 0.86, "atom_that_it_replaces": 1.87, "nearest_neighbours": [{"element": "Al", "count": 1, "mean_charge": 2.48, "in_the_perfect_crystal": 2.5}, {"element": "N", "count": 5, "mean_charge": -1.51, "in_the_perfect_crystal": -2.37}]}, "−2": {"guest": 0.8, "atom_that_it_replaces": 1.87, "nearest_neighbours": [{"element": "N", "count": 4, "mean_charge": -2.45, "in_the_perfect_crystal": -2.34}]}}}, "second_code": {"method": "Our DFT code repeated the stable states in r²SCAN as single points on VASP's structures and spins, with its own PAW files and its own energies of the elements. It then searched each for a lower electronic state, with the spin free and the atoms held. The structures, the band edges, any change in a larger supercell and any hydrogen-like estimate are taken from the first calculation, so those aren't checked. For a localised carrier only the closed shell at its structure was repeated, since its energy is taken from that.", "levels_above_valence_band": {"(−1/−2)": {"VASP_eV": 2.43, "dft_eV": 2.4, "difference_as_percent_of_the_gap": -0.6}}, "formation_energy_from_the_elements_in_mid_gap": {"VASP_eV": 5.94, "dft_eV": 6.03, "difference_as_percent": 1.5}, "search_by_charge": {"+4": "It found no state more than 0.05 eV lower.", "−2": "It found no state more than 0.05 eV lower."}}}, "HSE06": {"method": {"name": "HSE06 supercell at one k-point, with the atoms relaxed from where r²SCAN left them after a search in PBEsol, and from its own state with a further hole, and corrected for its size, with r²SCAN's changes of energy in a larger supercell of 128 atoms", "program": "Our DFT code, after the semilocal runs in VASP 6.6.1, with our own scripts for the search, the relaxations and the size correction", "known_error": "As it's run here, against 18 measured levels of s and p elements on a site (13 in Si or Ge), this method was 0.08 eV off on average, or 9% of the gap (36% at worst), and mostly too high, where guessing mid-gap is 32% off. That passed our mark. The tests of the method as it's run here weren't blind: the calculation, and our rules for which values count, were refined after results on those cases had been seen, though nothing was fitted to them. It usually binds a localised hole less deeply than the study in r²SCAN does."}, "values": {"host_band_gap_eV": 5.35, "stable_charges": null, "transition_levels": [{"charges": "+4/+1", "above_valence_band_eV": null, "below_conduction_band_eV": null}, {"charges": "+1/0", "above_valence_band_eV": 1.13, "below_conduction_band_eV": 4.22}, {"charges": "0/-1", "above_valence_band_eV": 1.62, "below_conduction_band_eV": 3.73}, {"charges": "-1/-2", "above_valence_band_eV": 2.11, "below_conduction_band_eV": 3.23}], "capture_of_a_carrier": {"charge_before": -1, "captures": "electron", "zero_phonon_line_eV": 3.23, "relaxation_energy_eV": 0.73, "mean_phonon_energy_meV": 76, "huang_rhys_factor": 9.6, "classical_barrier_to_nonradiative_capture_eV": 2.13, "emission_peak_if_radiative_eV": 2.5, "emission_width_at_300_K_eV": 0.59}}}, "DD-RSH-CAM": {"method": {"name": "DD-RSH-CAM supercell at one k-point, with the atoms relaxed from where r²SCAN left them after a search in PBEsol, and from its own state with a further hole, and corrected for its size, with r²SCAN's changes of energy in a larger supercell of 128 atoms", "program": "Our DFT code, after the semilocal runs in VASP 6.6.1, with our own scripts for the search, the relaxations and the size correction", "known_error": "As it's run here, against 16 measured levels of s and p elements on a site (13 in Si or Ge), this method was 0.10 eV off on average, or 10% of the gap (42% at worst), and mostly too high, where guessing mid-gap is 31% off. That passed our mark. It gave no value for 2 more. The tests of the method as it's run here weren't blind: the calculation, and our rules for which values count, were refined after results on those cases had been seen, though nothing was fitted to them. Localised holes have come out over 1 eV too deep, which for Li in MgO is over 150% of the measured depth."}, "values": {"host_band_gap_eV": 6.0, "stable_charges": [4, 1, 0, -1, -2], "further_charges_may_be_stable": true, "transition_levels": [{"charges": "+4/+1", "above_valence_band_eV": 0.85, "below_conduction_band_eV": 5.16}, {"charges": "+1/0", "above_valence_band_eV": 1.74, "below_conduction_band_eV": 4.26}, {"charges": "0/-1", "above_valence_band_eV": 2.25, "below_conduction_band_eV": 3.76}, {"charges": "-1/-2", "above_valence_band_eV": 2.74, "below_conduction_band_eV": 3.27}], "capture_of_a_carrier": {"charge_before": -1, "captures": "electron", "zero_phonon_line_eV": 3.27, "relaxation_energy_eV": 0.8, "mean_phonon_energy_meV": 77, "huang_rhys_factor": 10.3, "classical_barrier_to_nonradiative_capture_eV": 1.91, "emission_peak_if_radiative_eV": 2.47, "emission_width_at_300_K_eV": 0.62}}}}, "agreement": "This defect has no settled list of stable charges in r²SCAN or HSE06, so the functionals aren't compared on those, or on whether it has donor or acceptor levels. Of the levels that can be compared, (+1/0) differs most: HSE06 and DD-RSH-CAM put it 21% and 29% of the way up their gaps, and differ by 8% of the gap. Levels that aren't settled in r²SCAN and HSE06 are left out of this comparison, and may differ more. These results aren't independent: the hybrids start from r²SCAN's structures and spins, from each other's, or from their own with a further hole, and try no other charge, and r²SCAN takes HSE06's band edges.", "formation_energy_from_the_elements_in_mid_gap": {"about": "The guest comes from its element at 0 K, and any atom that it replaces returns to its own, so no compound limits their chemical potentials. The Fermi level is in the middle of HSE06's gap, and each method has its own lowest charge there. The elements have r²SCAN's structures and magnetic orders in each method, but for weak moments and moves worth under 0.05 eV, and any change that r²SCAN found in a larger supercell is added in each, unless the notes on HSE06 say otherwise. Unless it's noted otherwise, the r²SCAN and rev-vdW-DF2 values are VASP's, shifted by our DFT code's difference from it on single points in r²SCAN. The HSE06 value comes from the same code and supercells as its levels, with no dispersion forces. The rev-vdW-DF2 value comes from single points in VASP on r²SCAN's structures and spins, at each charge within 0.5 eV of the lowest in r²SCAN. HSE06's and rev-vdW-DF2's formation energies haven't been checked against measurements.", "r²SCAN": {"program": "VASP, shifted towards our DFT code", "charge": -2, "energy_eV": 6.03}, "HSE06": {"no_value": "It isn't settled in this method."}, "rev-vdW-DF2": {"program": "VASP, shifted towards our DFT code", "charge": -2, "energy_eV": 5.8}, "agreement": {"on_the_sign": "they agree", "spread_eV": 0.23, "spread_as_percent_of_the_mean_size": 4}}, "explaining_quantities": {"about": "These are for the first supercell, and the charges that came out stable, except those whose energy is only an estimate. Each functional relaxes from the last one's structure, and stops once it's predicted to gain under 8 meV more (16 in r²SCAN, after its first step), so distances may be a few hundredths of an Å off its own minimum, or still the last one's. One k-point can split bonds that should be equal, by as much as 6% for a soft centre in a narrow gap, and so a splitting of that size doesn't show a real distortion. A guest's move off its site may be false too. Orbitals are Kohn–Sham ones at the supercell's one k-point, which misses the band edges, and count from that functional's own valence-band top with no correction for the cell's charge, so they aren't transition levels. The nearest atoms needn't all be bonded.", "host_band_edges_on_r²SCAN's_structure_with_the_mean_potentials_aligned": {"r²SCAN": {"valence_band_top_eV": 0.0, "conduction_band_bottom_eV": 4.67}, "HSE06": {"valence_band_top_eV": -0.62, "conduction_band_bottom_eV": 4.72}}, "host_static_permittivity_in_r²SCAN_principal_values": [8.4, 8.5, 10.1], "r²SCAN": {"moments_and_shares": "within VASP's atomic spheres", "nearest_atoms_of_the_replaced_atom_Å": {"N": [2.03, 2.03, 2.04, 2.07]}, "by_charge": {"+4": {"is_settled": false, "nearest_atoms_Å": {"N": [2.3, 2.33, 2.33, 2.54, 2.76], "Al": [2.73]}, "guest_off_its_site_Å": 1.3, "largest_move_of_a_host_atom_Å": 3.14, "the_cell's_moment_μB": 0, "highest_filled_orbital": {"eV": 0.71, "percent_on_the_guest": 0}, "lowest_empty_orbital": {"eV": 3.01, "percent_on_the_guest": 18}}, "-1": {"is_settled": false, "nearest_atoms_Å": {"N": [2.14, 2.14, 2.16, 2.19]}, "guest_off_its_site_Å": 0.06, "largest_move_of_a_host_atom_Å": 0.16, "percent_of_the_trapped_carrier_on_the_guest": 4}, "-2": {"is_settled": false, "no_atom_moved_in_this_functional": true, "nearest_atoms_Å": {"N": [2.14, 2.14, 2.15, 2.2]}, "guest_off_its_site_Å": 0.05, "largest_move_of_a_host_atom_Å": 0.18, "the_cell's_moment_μB": 0, "highest_filled_orbital": {"eV": 1.03, "percent_on_the_guest": 3}, "lowest_empty_orbital": {"eV": 5.42, "percent_on_the_guest": 0}}}}, "HSE06": {"moments_and_shares": "Hirshfeld's and Voronoi's, in our DFT code", "nearest_atoms_of_the_replaced_atom_Å": {"N": [2.02, 2.02, 2.03, 2.07]}, "by_charge": {"+4": {"is_settled": false, "nearest_atoms_Å": {"N": [2.3, 2.33, 2.33, 2.54, 2.77], "Al": [2.72]}, "guest_off_its_site_Å": 1.31, "largest_move_of_a_host_atom_Å": 3.13, "the_cell's_moment_μB": 0, "highest_filled_orbital": {"eV": 0.79, "percent_on_the_guest": 1}, "lowest_empty_orbital": {"eV": 3.84, "percent_on_the_guest": 26}}, "+1": {"is_settled": false, "nearest_atoms_Å": {"N": [2.17, 2.18, 2.18, 2.21]}, "guest_off_its_site_Å": 0.06, "largest_move_of_a_host_atom_Å": 0.18, "the_cell's_moment_μB": 3, "moment_on_the_guest_μB": 0.09, "highest_filled_orbital": {"eV": 0.43, "percent_on_the_guest": 7}, "lowest_empty_orbital": {"eV": 1.8, "percent_on_the_guest": 6}}, "0": {"is_settled": false, "nearest_atoms_Å": {"N": [2.14, 2.18, 2.18, 2.19]}, "guest_off_its_site_Å": 0.07, "largest_move_of_a_host_atom_Å": 0.19, "the_cell's_moment_μB": 2, "moment_on_the_guest_μB": 0.06, "highest_filled_orbital": {"eV": 0.82, "percent_on_the_guest": 4}, "lowest_empty_orbital": {"eV": 2.04, "percent_on_the_guest": 6}}, "-1": {"is_settled": false, "nearest_atoms_Å": {"N": [2.14, 2.14, 2.19, 2.19]}, "guest_off_its_site_Å": 0.07, "largest_move_of_a_host_atom_Å": 0.19, "the_cell's_moment_μB": 1, "moment_on_the_guest_μB": 0.03, "highest_filled_orbital": {"eV": 0.89, "percent_on_the_guest": 4}, "lowest_empty_orbital": {"eV": 2.24, "percent_on_the_guest": 5}}, "-2": {"is_settled": false, "no_atom_moved_in_this_functional": true, "nearest_atoms_Å": {"N": [2.14, 2.13, 2.14, 2.19]}, "guest_off_its_site_Å": 0.05, "largest_move_of_a_host_atom_Å": 0.18, "the_cell's_moment_μB": 0, "highest_filled_orbital": {"eV": 0.95, "percent_on_the_guest": 4}, "lowest_empty_orbital": {"eV": 6.29, "percent_on_the_guest": 0}}}}, "DD-RSH-CAM": {"moments_and_shares": "Hirshfeld's and Voronoi's, in our DFT code", "nearest_atoms_of_the_replaced_atom_Å": {"N": [2.02, 2.02, 2.03, 2.07]}, "by_charge": {"+4": {"nearest_atoms_Å": {"N": [2.28, 2.32, 2.32, 2.53, 2.77], "Al": [2.73]}, "guest_off_its_site_Å": 1.29, "largest_move_of_a_host_atom_Å": 3.14, "the_cell's_moment_μB": 0, "highest_filled_orbital": {"eV": 0.83, "percent_on_the_guest": 1}, "lowest_empty_orbital": {"eV": 4.67, "percent_on_the_guest": 26}}, "+1": {"nearest_atoms_Å": {"N": [2.18, 2.18, 2.19, 2.2]}, "guest_off_its_site_Å": 0.06, "largest_move_of_a_host_atom_Å": 0.18, "the_cell's_moment_μB": 3, "moment_on_the_guest_μB": 0.1, "highest_filled_orbital": {"eV": 0.47, "percent_on_the_guest": 6}, "lowest_empty_orbital": {"eV": 2.91, "percent_on_the_guest": 8}}, "0": {"nearest_atoms_Å": {"N": [2.14, 2.18, 2.18, 2.19]}, "guest_off_its_site_Å": 0.07, "largest_move_of_a_host_atom_Å": 0.19, "the_cell's_moment_μB": 2, "moment_on_the_guest_μB": 0.07, "highest_filled_orbital": {"eV": 0.82, "percent_on_the_guest": 4}, "lowest_empty_orbital": {"eV": 3.22, "percent_on_the_guest": 7}}, "-1": {"nearest_atoms_Å": {"N": [2.14, 2.14, 2.19, 2.19]}, "guest_off_its_site_Å": 0.06, "largest_move_of_a_host_atom_Å": 0.19, "the_cell's_moment_μB": 1, "moment_on_the_guest_μB": 0.03, "highest_filled_orbital": {"eV": 0.9, "percent_on_the_guest": 4}, "lowest_empty_orbital": {"eV": 3.45, "percent_on_the_guest": 6}}, "-2": {"nearest_atoms_Å": {"N": [2.15, 2.15, 2.15, 2.2]}, "guest_off_its_site_Å": 0.05, "largest_move_of_a_host_atom_Å": 0.19, "the_cell's_moment_μB": 0, "highest_filled_orbital": {"eV": 0.91, "percent_on_the_guest": 4}, "lowest_empty_orbital": {"eV": 7.11, "percent_on_the_guest": 0}}}}}, "structure": {"host": {"relaxed_in": "r²SCAN", "relaxed_by": "our DFT code", "cell": {"a": 10.037, "b": 6.322, "c": 7.426, "beta": 132.42}, "sites": [["Sc", "2a", 0, 0, 0], ["Al", "2a", 0.0914, 0, 0.6677], ["Al", "2a", 0.5068, 0, 0.0055], ["Al", "2a", 0.5827, 0, 0.6645], ["Al", "4b", 0.2545, 0.253, 0.5017], ["Al", "4b", 0.3413, 0.2476, 0.1728], ["N", "2a", 0.2063, 0, 1.0004], ["N", "2a", 0.2828, 0, 0.6684], ["N", "2a", 0.7005, 0, 0.0034], ["N", "2a", 0.7621, 0, 0.6476], ["N", "4b", 0.0329, 0.2643, 0.1804], ["N", "4b", 0.4455, 0.2523, 0.5034]], "starting_structure": "an ordered model of a disordered alloy, made by putting other elements into a structure from the Materials Project or the Crystallography Open Database and relaxing it with the learned potential PET-OMat"}, "defect_in_r²SCAN": {"supercell_vectors_Å": [[-5.012, 6.322, 5.48], [5.012, 6.322, -5.48], [-5.026, 6.322, -5.484]], "the_16_nearest_atoms_from_the_guest_by_charge_Å": {"+4, not settled": [["N", 1.18, 0.0, 1.97], ["N", 0.35, 1.33, 1.88], ["N", 0.35, -1.34, 1.88], ["N", -2.33, 0.0, 1.02], ["Al", -2.6, 0.0, -0.82], ["N", 2.49, 0.0, 1.21], ["Al", 1.03, -1.96, -1.91], ["Al", 1.03, 1.96, -1.91], ["Al", -1.68, 1.51, 1.96], ["Al", -1.68, -1.52, 1.96], ["N", 0.27, 3.15, -0.79], ["N", 0.27, -3.16, -0.79], ["N", -2.34, 1.6, -1.69], ["N", -2.35, -1.6, -1.69], ["Al", 0.91, 3.06, 1.01], ["Al", 0.91, -3.06, 1.01]], "-1, not settled": [["N", -0.65, -1.76, 1.02], ["N", -0.7, -0.03, -2.02], ["N", -0.68, 1.75, 1.06], ["N", 2.19, -0.03, -0.01], ["Al", 2.54, 1.51, 0.92], ["Al", -2.47, -1.62, 0.92], ["Al", 2.5, -1.58, 0.92], ["Al", 2.53, -0.04, -1.81], ["N", -3.12, -0.05, 0.0], ["Al", -0.01, 1.49, -2.74], ["Al", -2.57, 1.52, 0.92], ["Al", -2.52, -0.04, -1.84], ["Al", 0.03, 3.13, -0.02], ["Al", -0.02, -1.57, -2.71], ["Al", -0.01, -3.16, 0.04], ["Al", 0.03, 1.53, 2.78]], "-2, not settled": [["N", -0.66, -1.75, 1.05], ["N", -0.66, 1.75, 1.05], ["N", -0.72, 0.0, -2.02], ["N", 2.2, 0.0, 0.0], ["Al", -2.47, -1.57, 0.95], ["Al", -2.47, 1.57, 0.95], ["Al", 2.49, 1.55, 0.95], ["Al", 2.5, -1.55, 0.95], ["Al", 2.52, 0.0, -1.8], ["Al", -0.03, -1.53, -2.7], ["Al", -0.03, 1.53, -2.7], ["Al", -2.53, 0.0, -1.81], ["Al", -0.03, -3.13, 0.06], ["Al", -0.03, 3.13, 0.06], ["N", -3.14, 0.0, 0.03], ["Al", -0.03, 1.6, 2.74]]}}}, "notes": {"on all the methods": ["Charges from +4 to −2 were calculated, in a supercell of 64 atoms whose images lie 9.8 Å apart. There, at one mean-value k-point, away from Γ, VASP relaxed 103 defect structures with PBEsol, and then, with r²SCAN, the best at each charge that the defect held. A relaxation stops, often at its first step in the second functional, once it is predicted to gain under 4 meV more in the first or 8 meV in the second (16 after its first step), and that gain is counted. One that runs out of steps may have up to 50 meV left. The size correction (after Kumagai and Oba) uses a static permittivity of 8.4 to 10.1 by axis. Of the structures in PBEsol, 48 began from random distortions, at charges of +4, +2, +1, 0, −1 and −2, and eleven of these came to no usable end. Where PBEsol left other forms near the best there, the lowest few were relaxed in r²SCAN too. Last, seven in PBEsol began from the best structure of a nearby charge. That stage found no clearly lower state that is counted.", "This Na has no valence electron left to give once the defect's charge is −2, so at +4 the further holes are on the host's atoms.", "Only the nearest neighbours are listed, so longer bonds may be left out.", "Every value leaves out spin–orbit coupling, which in r²SCAN hardly changes the host's gap.", "The host was relaxed with its symmetry kept. On a coarser k-mesh that both codes took, VASP's gap with the supercell's PAW files differs from our DFT code's in HSE06 by −0.011 eV (−0.2%), and in DD-RSH-CAM by −0.051 eV (−0.8%). The conduction-band bottom is set by our DFT code's gap, so depths below it from VASP's cells would change by as much against VASP's own.", "DD-RSH-CAM's share of exact exchange comes from the electronic permittivity in r²SCAN, and wasn't made self-consistent. Fitted to the screening in the random-phase approximation on r²SCAN's bands, its inverse range is 1.42 Å⁻¹.", "The search can still miss a lower structure. In 91 settled defects of a random sample, twelve further random starting structures at each charge that they held lowered the least energy at some Fermi level by over 0.1 eV in 11, in r²SCAN's first supercell. The median of those falls was 0.4 eV (17% of the gap), and the largest 1.9 eV. Counting unstable charges too, 27 of 424 states fell by over 0.1 eV. This record's values include no such further random structures.", "To scale any error here, 0.1 eV is 1.9% of this crystal's gap in HSE06. The tests and other runs of ours that the methods' notes cite mostly used earlier builds of the programs."], "on r²SCAN": ["Aligned by the mean electrostatic potential, HSE06's valence-band top lies 0.62 eV below r²SCAN's, and its conduction-band bottom 0.05 eV above r²SCAN's, whose gap is 4.67 eV with the supercell's settings. Unless it is said below, a deep level stays put while those edges move, so its depth changes by that edge's shift.", "With r²SCAN, VASP also relaxed the states that are stable or nearly so in a larger supercell, of 128 atoms whose images lie 11.9 Å apart, and corrected them likewise. That changed their energies by −0.16 eV at +4, 0.00 eV at +3, 0.00 eV at −1, −0.01 eV at −1 with the hole trapped and −0.02 eV at −2. The results include those changes, while the structures and the relaxation that follows a capture are the first cell's. Any other charge takes the change of the nearest one that was repeated without a trapped carrier. Counting from the valence-band top, the first cell alone gave (+4/−1) unsettled at 0.70 eV; (−1/−2) at 2.43 eV.", "At the level (−1/−2) the hole is localised on a single N (one with 3 Al and 1 Na neighbours). Its energy is taken from the orbital that it empties, in the distorted cell with that orbital filled, since r²SCAN would spread it out, and moves with the valence-band top from r²SCAN to HSE06.", "At a charge of −2, it has 4 N at 2.14 to 2.20 Å, where Sc had 4 N at 2.02 to 2.07 Å. At a charge of +4, it has 5 N at 2.30 to 2.76 Å and 1 Al at 2.73 Å, where Sc had 4 N at 2.02 to 2.07 Å, and lies 1.3 Å off the site, and one N atom has moved 3.1 Å off its site, and two N have formed a bond of 1.51 Å. At a charge of −1 the defect has the localised hole. 67% of its orbital is on one N, with 6% on another N nearby. The first N's 3 bonds to Al, of 1.82 Å, lengthen by 0.07 Å, and its bond to Na, of 2.14 Å, lengthens by 0.02 Å.", "These energies put the crystal 84 meV per atom above its competing phases of other formulas, so it is taken as level with them, which narrows the chemical potentials' range or fixes them.", "At a charge of −1 the defect can capture an electron from the conduction-band bottom, which frees 2.92 eV. The atoms then move, by 1.0 amu^½ Å in mass-weighted distance, and give 0.65 eV to phonons, so the emission peaks at 2.27 eV. Of that relaxation, 0.22 eV is the correction for the cell's size, mostly for the ions' polarisation beyond it. The motion and its forces are only those within the cell. By the forces that set off that motion, the phonons' mean energy is 77 meV, and so the Huang–Rhys factor is 8.5. That makes the band 0.53 eV wide at half its height in the cold, and 0.55 eV at 300 K. The two states' parabolas cross 2.0 eV up, which is the classical barrier to capture without light. Any error in HSE06's gap passes into these energies. Stiff modes rule the phonons' mean energy, so the Huang–Rhys factor is a lower bound. In our tests of an earlier version of this method in GaN, emission peaks were 0.15 to 0.9 eV too low, or 4 to 26% of its gap.", "These further numbers aren't settled. States at a charge of +2, +1 and 0 aren't counted, since this method can't put a further, loosely held hole on the same footing as the trapped first one. If they are counted, then by r²SCAN's own states, at +4, +3, +2, +1, 0, −1 and −2, without the trapped one, (+2/+1) lies 1.27 eV inside the valence band, (+4/+1) lies 0.22 eV above the valence-band top, the metastable (+3/+2) lies 0.37 eV above the valence-band top, (+1/0) lies 1.37 eV above the valence-band top and (0/−1) lies 1.86 eV above the valence-band top.", "By this method a hole also traps itself in the perfect crystal, by 0.40 eV, so no more than the rest of its depth binds it to the defect. Whether a charge more positive than 0 is stable isn't known, since that turns on an energy that this method can't give.", "These numbers aren't settled, and are only for information. The charges that came out stable are +4, −1 and −2. With the Fermi level at the valence-band top, the formation energy came out at 1.95 eV at a charge of +4, 3.49 eV at +3 and 5.41 eV or less at 0. A bound isn't a run's energy, but that of the next charge with a weakly bound carrier added. Counted from the valence-band top, the runs put the level (+4/−1) at 0.73 eV.", "N₂ is taken as no richer than at 1000 K and 1 bar, and all else is at 0 K. With the Fermi level less than 1.33 eV below the conduction-band bottom its energy is below zero, so it would form until it had pushed the Fermi level back. No growth is in equilibrium with so unstable a crystal. ", "HSE06 often makes so wide a gap too narrow, by a few tenths of an eV or, in the widest, by over 2 eV, so levels may lie further from one edge or both than is given, and one just inside the true gap may be missed. The edges' error also passes into the formation energies of charged states, and of those with a shallow or localised carrier.", "The chemical potentials rest on energies at 0 K in r²SCAN, by our DFT code, of the elements, the host and any competing phases, each relaxed within its symmetry and searched for lower magnetic states in small cells. Those phases were picked from lists of known and predicted crystals by earlier calculations and learned potentials' estimates, so one may have been missed. Unmeasured cells that seem to be only the host with a little of the guest weren't counted."], "on HSE06": ["Our DFT code then relaxed the perfect cell and ten of the defect's structures in HSE06, on the same lattice. The perfect cell's atoms moved by up to 0.01 Å, which gained 0.01 eV, and the defect's structures were given the same moves beforehand. The valence-band top and the gap of 5.35 eV are HSE06's by our DFT code for the crystal's own cell, whose atoms were relaxed likewise, but on a k-mesh and with its symmetry kept. That hardly changed the gap.", "At each structure's end our DFT code searched for a lower electronic state, with the net spin free. The atoms were held in that search, so it can miss a state that is lower only once they have moved. For the states that count it found none more than 0.03 eV lower.", "At a charge of 0 the defect was also relaxed from this hybrid's state at a charge of −1, with a further hole put on another N nearby, which gave the state that counts, whose gain on relaxing is from there. It takes the larger supercell's change at −1, whatever is said of its own charge. At a charge of +1 the defect was also relaxed from this hybrid's state at a charge of 0, with a further hole put on another N nearby, which gave the state that counts, whose gain on relaxing is from there. It takes the larger supercell's change at 0, whatever is said of its own charge.", "With r²SCAN, VASP also relaxed the states that are stable or nearly so in a larger supercell, of 128 atoms whose images lie 11.9 Å apart, and corrected them likewise. That changed their energies by −0.16 eV at +4, 0.00 eV at +3, −0.01 eV at −1 and −0.02 eV at −2. HSE06 wasn't run in that cell, and its energies at those charges are given the same changes. Any other charge takes the change of the nearest one that was repeated without a trapped carrier. Where its own hole is spread and not trapped, that state takes the change of the one without it.", "As the Fermi level rises through the gap, the defect's charge seems to go from +4 to +1, then 0, then −1, then −2. (+4/+1) isn't settled: at a charge of +2, a further electron may well be held like the one before it, but this method can't show by how much. The charge of +1 may not be stable at all, since the state at a charge of +2 may lie lower. (+1/0) lies 1.13 eV above the valence-band top and 4.22 eV below the conduction-band bottom. (0/−1) lies 1.62 eV above the valence-band top and 3.73 eV below the conduction-band bottom. (−1/−2) lies 2.11 eV above the valence-band top and 3.23 eV below the conduction-band bottom.", "Counting from the valence-band top, the study from r²SCAN's energies, in the same gap, has (+4/−1) unsettled at 0.73 eV; (−1/−2) at 2.43 eV. That study's energy at a charge of −1 isn't plain r²SCAN's, whose self-interaction tends to spread a carrier. The trapped hole's energy is taken from its orbital, as calculated in the same structure without that carrier. Not all of that study's levels are settled.", "At a charge of −2, it has 4 N at 2.13 to 2.19 Å, where Sc had 4 N at 2.02 to 2.06 Å. At a charge of −1, with one unpaired electron and 68% of the atoms' spin on one N, it has 4 N at 2.14 to 2.19 Å, where Sc had 4 N at 2.02 to 2.06 Å. At a charge of 0, with two unpaired electrons and 67% of the atoms' spin on two N, it has 4 N at 2.14 to 2.19 Å, where Sc had 4 N at 2.02 to 2.06 Å. At a charge of +1, with three unpaired electrons and 66% of the atoms' spin on three N, it has 4 N at 2.17 to 2.21 Å, where Sc had 4 N at 2.02 to 2.06 Å. At a charge of +4, it has 5 N at 2.30 to 2.77 Å and 1 Al at 2.72 Å, where Sc had 4 N at 2.02 to 2.06 Å, and lies 1.3 Å off the site, and one N atom has moved 3.1 Å off its site, and two N have formed a bond of 1.51 Å.", "The defect's own relaxation in HSE06 gained 0.02 eV at +4, 0.03 eV at +3, 0.50 eV at +1, 0.44 eV at 0, 0.25 eV at −1 and 0.00 eV at −2. With self-interaction taken out, the study in r²SCAN traps a hole 2.43 eV from the valence-band top, at a charge of −1. Methods can differ by half an eV or more on such a carrier, even on one structure.", "At a charge of −1 the defect can capture an electron from the conduction-band bottom, which frees 3.23 eV. The atoms then move, by 1.1 amu^½ Å in mass-weighted distance, and give 0.73 eV to phonons, so the emission peaks at 2.50 eV. Of that relaxation, 0.19 eV is the correction for the cell's size, mostly for the ions' polarisation beyond it. The motion and its forces are only those within the cell. By the forces that set off that motion, the phonons' mean energy is 76 meV, and so the Huang–Rhys factor is 9.6. That makes the band 0.56 eV wide at half its height in the cold, and 0.59 eV at 300 K. The two states' parabolas cross 2.1 eV up, which is the classical barrier to capture without light. Any error in HSE06's gap passes into these energies. Stiff modes rule the phonons' mean energy, so the Huang–Rhys factor is a lower bound. This hybrid's light, as it's calculated here, wasn't checked against measurement.", "These further numbers aren't settled. A state at a charge of +2 isn't counted, since a carrier is held only weakly or loosely, and a distortion that wasn't calculated might trap it. If it is counted, then by HSE06's own states, at +4, +3, +2, +1, 0, −1 and −2, the metastable (+3/+2) lies 0.44 eV above the valence-band top, (+4/+1) lies 0.46 eV above the valence-band top and the uncounted state at a charge of +2 misses being stable by 1.08 eV.", "HSE06 often makes so wide a gap too narrow, by a few tenths of an eV or, in the widest, by over 2 eV, so levels may lie further from one edge or both than is given, and one just inside the true gap may be missed.", "The search can miss holes that are trapped on separate anions, and the hybrid was given a further start for them only where its notes say so, on one choice of atoms. So a state with several holes may lie lower than any here, by some tenths of an eV or more, which would move or add levels on the valence band's side.", "A further hole began with its spin parallel to the others. "], "on DD-RSH-CAM": ["Our DFT code then relaxed the perfect cell and ten of the defect's structures in DD-RSH-CAM, on the same lattice. The perfect cell's atoms moved by up to 0.01 Å, which gained 0.01 eV, and the defect's structures were given the same moves beforehand. The valence-band top and the gap of 6.00 eV are DD-RSH-CAM's by our DFT code for the crystal's own cell, whose atoms were relaxed likewise, but on a k-mesh and with its symmetry kept. That hardly changed the gap. DD-RSH-CAM's share of exact exchange falls from 100% at short range to 22% at long range, which is the inverse of the crystal's electronic permittivity, and is half way between at 0.3 Å.", "At each structure's end our DFT code searched for a lower electronic state, with the net spin free. The atoms were held in that search, so it can miss a state that is lower only once they have moved. For the states that count it found none more than 0.03 eV lower.", "At a charge of 0 the defect was also relaxed from this hybrid's state at a charge of −1, with a further hole put on another N nearby, which gave the state that counts, whose gain on relaxing is from there. It takes the larger supercell's change at −1, whatever is said of its own charge. At a charge of +1 the defect was also relaxed from this hybrid's state at a charge of 0, with a further hole put on another N nearby, which gave the state that counts, whose gain on relaxing is from there. It takes the larger supercell's change at 0, whatever is said of its own charge.", "With r²SCAN, VASP also relaxed the states that are stable or nearly so in a larger supercell, of 128 atoms whose images lie 11.9 Å apart, and corrected them likewise. That changed their energies by −0.16 eV at +4, 0.00 eV at +3, −0.01 eV at −1 and −0.02 eV at −2. DD-RSH-CAM wasn't run in that cell, and its energies at those charges are given the same changes. Any other charge takes the change of the nearest one that was repeated without a trapped carrier. Where its own hole is spread and not trapped, that state takes the change of the one without it.", "As the Fermi level rises through the gap, the defect's charge goes from +4 to +1, then 0, then −1, then −2. (+4/+1) lies 0.85 eV above the valence-band top and 5.16 eV below the conduction-band bottom. It takes more than one electron at once (negative U), and there the charge +3 lies 1.21 eV higher and +2 lies 1.18 eV higher. (+1/0) lies 1.74 eV above the valence-band top and 4.26 eV below the conduction-band bottom. (0/−1) lies 2.25 eV above the valence-band top and 3.76 eV below the conduction-band bottom. (−1/−2) lies 2.74 eV above the valence-band top and 3.27 eV below the conduction-band bottom.", "Counting from the valence-band top, the study from r²SCAN's energies, in HSE06's gap of 5.3 eV, has (+4/−1) unsettled at 0.73 eV; (−1/−2) at 2.43 eV. That puts (−1/−2) 2.92 eV below HSE06's conduction-band bottom. That study's energy at a charge of −1 isn't plain r²SCAN's, whose self-interaction tends to spread a carrier. The trapped hole's energy is taken from its orbital, as calculated in the same structure without that carrier. Not all of that study's levels are settled.", "At a charge of −2, it has 4 N at 2.15 to 2.20 Å, where Sc had 4 N at 2.02 to 2.06 Å. At a charge of −1, with one unpaired electron and 72% of the atoms' spin on one N, it has 4 N at 2.14 to 2.19 Å, where Sc had 4 N at 2.02 to 2.06 Å. At a charge of 0, with two unpaired electrons and 72% of the atoms' spin on two N, it has 4 N at 2.14 to 2.19 Å, where Sc had 4 N at 2.02 to 2.06 Å. At a charge of +1, with three unpaired electrons and 71% of the atoms' spin on three N, it has 4 N at 2.18 to 2.20 Å, where Sc had 4 N at 2.02 to 2.06 Å. At a charge of +4, it has 5 N at 2.28 to 2.77 Å and 1 Al at 2.73 Å, where Sc had 4 N at 2.02 to 2.06 Å, and lies 1.3 Å off the site, and one N atom has moved 3.1 Å off its site, and two N have formed a bond of 1.51 Å.", "The defect's own relaxation in DD-RSH-CAM gained 0.04 eV at +4, 0.04 eV at +3, 0.07 eV at +2, 0.47 eV at +1, 0.42 eV at 0, 0.34 eV at −1 and 0.01 eV at −2. With self-interaction taken out, the study in r²SCAN traps a hole 2.43 eV from the valence-band top, at a charge of −1. Methods can differ by half an eV or more on such a carrier, even on one structure.", "At a charge of −1 the defect can capture an electron from the conduction-band bottom, which frees 3.27 eV. The atoms then move, by 1.1 amu^½ Å in mass-weighted distance, and give 0.80 eV to phonons, so the emission peaks at 2.47 eV. Of that relaxation, 0.21 eV is the correction for the cell's size, mostly for the ions' polarisation beyond it. The motion and its forces are only those within the cell. By the forces that set off that motion, the phonons' mean energy is 77 meV, and so the Huang–Rhys factor is 10. That makes the band 0.59 eV wide at half its height in the cold, and 0.62 eV at 300 K. The two states' parabolas cross 1.9 eV up, which is the classical barrier to capture without light. Any error in DD-RSH-CAM's gap passes into these energies. Stiff modes rule the phonons' mean energy, so the Huang–Rhys factor is a lower bound. This hybrid's light, as it's calculated here, wasn't checked against measurement.", "The search can miss holes that are trapped on separate anions, and the hybrid was given a further start for them only where its notes say so, on one choice of atoms. So a state with several holes may lie lower than any here, by some tenths of an eV or more, which would move or add levels on the valence band's side.", "A further hole began with its spin parallel to the others. "]}, "run_times": ["HSE06 single point, with a search for lower states, in our DFT code, 2 runs (64 atoms): 111 to 269 s each on 8 vCPUs (Intel Xeon).", "HSE06 relaxation, with a search for lower states, in our DFT code, 11 runs (64 atoms): 90 to 794 s each on 8 vCPUs (AMD EPYC, Intel Xeon).", "HSE06 band edges of the host in our DFT code (16 atoms): 15 s on 16 vCPUs (AMD EPYC).", "HSE06 relaxation of the host's own cell in our DFT code (16 atoms): 73 s on 8 vCPUs (Intel Xeon).", "HSE06 band edges of the host in our DFT code (16 atoms): 43 s on 8 vCPUs (AMD EPYC).", "DD-RSH-CAM single point, with a search for lower states, in our DFT code, 2 runs (64 atoms): 153 to 397 s each on 8 vCPUs (Intel Xeon).", "DD-RSH-CAM relaxation, with a search for lower states, in our DFT code, 11 runs (64 atoms): 223 to 1,906 s each on 8 vCPUs (Intel Xeon).", "DD-RSH-CAM band edges of the host in our DFT code (16 atoms): 23 s on 16 vCPUs (AMD EPYC).", "DD-RSH-CAM relaxation of the host's own cell in our DFT code (16 atoms): 127 s on 8 vCPUs (Intel Xeon).", "DD-RSH-CAM band edges of the host in our DFT code (16 atoms): 192 s on 8 vCPUs (Intel Xeon).", "HSE06 single point of a reference in our DFT code, 2 runs (1 to 2 atoms): 16 to 32 s each on 8 vCPUs (AMD EPYC).", "r²SCAN single point, with a search for lower states, in our DFT code, 4 runs (64 atoms): 32 to 77 s each on 8 vCPUs (AMD EPYC, Intel Xeon).", "r²SCAN single point of a reference in our DFT code, 2 runs (1 to 2 atoms): 2 to 8 s each on 8 vCPUs (AMD EPYC)."]}